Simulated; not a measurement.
{"formula": "CsNpO4", "space_group": "P2_1/c", "property": "electric field gradients and quadrupole couplings", "method": {"name": "r²SCAN", "program": "dft", "known_error": "In our tests on 74 crystals, 83 quadrupole couplings of various elements lay typically 10% from the measured ones, and within 25% four times in five, though small ones can be far off."}, "notes": ["The gradients are for atoms at rest. Vzz is the tensor's principal value of largest size. A coupling is the size of eQVzz/h, for the isotope's tabulated quadrupole moment Q (Stone, IAEA, INDC(NDS)-0833, 2021). A site's number counts its element's sites in the structure's order. The gradients are calculated with harder PAW data than usual, which can change the gradients at elements other than Np by about a tenth.", "Spin–orbit coupling is left out, which can move the gradients at and beside Np. In our tests it moved some heavy elements' by next to nothing, and Bi's in Bi₂Se₃ by over half.", "The remaining notes are on the crystal's structure and ground state.", "Where empty 5f levels set the gap, that in r²SCAN can be far narrower than a hybrid functional's, and we haven't tested it against measurement.", "With spin–orbit coupling a gap in r²SCAN is usually too narrow, so it needn't be nearer the real one than the gap without."], "caution": "Some of these results are doubtful; see the notes after them.", "structure": {"cell": {"a": 6.479, "b": 8.29, "c": 8.361, "beta": 91.09}, "sites": [["Cs", "4e", 0.4798, 0.2161, 0.2463], ["Np", "2a", 0, 0, 0], ["Np", "2c", 0, 0, 0.5], ["O", "4e", 0.0698, 0.5135, 0.2293], ["O", "4e", 0.0877, 0.2273, 0.0028], ["O", "4e", 0.2671, 0.5588, 0.5418], ["O", "4e", 0.2683, 0.5456, 0.955]], "relaxed_in": "r²SCAN", "starting_structure": "a guess, made by putting other elements into another crystal's structure, and relaxing or resizing it with learned potentials"}, "values": {"sites": {"Cs": {"Vzz_1e21_V_per_m2": -5.88, "asymmetry": 0.86, "isotope": "133Cs", "quadrupole_coupling_size_MHz": 0.488, "highest_NQR_line_MHz": 0.096}, "Np1": {"Vzz_1e21_V_per_m2": 85.5, "asymmetry": 0.3, "Vzz_axis": "towards a neighbouring O"}, "Np2": {"Vzz_1e21_V_per_m2": 86.0, "asymmetry": 0.28, "Vzz_axis": "towards a neighbouring O"}, "O1": {"Vzz_1e21_V_per_m2": 4.42, "asymmetry": 0.69, "isotope": "17O", "quadrupole_coupling_size_MHz": 2.74, "highest_NQR_line_MHz": 0.763}, "O2": {"Vzz_1e21_V_per_m2": 4.39, "asymmetry": 0.65, "isotope": "17O", "quadrupole_coupling_size_MHz": 2.72, "highest_NQR_line_MHz": 0.761}, "O3": {"Vzz_1e21_V_per_m2": 3.33, "asymmetry": 0.67, "isotope": "17O", "quadrupole_coupling_size_MHz": 2.06, "highest_NQR_line_MHz": 0.576}, "O4": {"Vzz_1e21_V_per_m2": 3.31, "asymmetry": 0.68, "isotope": "17O", "quadrupole_coupling_size_MHz": 2.05, "highest_NQR_line_MHz": 0.572}}}, "ground_state": {"method": "r²SCAN", "program": "dft", "energy_above_hull_meV_per_atom": 0, "magnetic_order": "none"}, "notes_on_the_results": {"notes": ["Where the asymmetry is near 1, Vzz's sign and axis say little."]}, "run_times": {"this_property": ["r²SCAN single point with electric field gradients (24 atoms, 96 k-points, 800 eV cutoff): 2.3 min on 16 vCPUs (Intel Xeon)."]}}